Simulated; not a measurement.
{"material": "amorphous Fe₅₈B₃₅Co₇", "nominal_atomic_percent": {"B": 35.0, "Co": 7.0, "Fe": 58.0}, "how_its_cells_were_made": "The learned potential PET-OMat-S 1.0 cooled 4 melts of about 100 atoms (starting temperature 2500 K) at 67 to 69 K/ps, with its pressure corrected to DFT's, to 45% of their starting temperature, and then to 300 K in a few ps. VASP, in r²SCAN at one k-point, with collinear spin from a ferromagnetic start, then relaxed each glass's atoms and volume at 0 K. So fast a quench leaves more disorder than a real glass has, and the composition may really crystallise or unmix.", "cell": "Number 4 of 4. One cell's values scatter about the glass's.", "atoms_in_the_cell": {"B": 35, "Co": 7, "Fe": 58}, "structure": {"method": "A learned potential's quench, relaxed in r²SCAN by VASP.", "cubic_cell_side_angstrom": 9.769, "positions_angstrom": {"B": [[9.72, 5.84, 7.18], [5.34, 3.19, 5.75], [0.37, 5.02, 0.12], [9.1, 7.23, 8.28], [8.9, 3.95, 3.72], [8.55, 2.67, 8.49], [6.88, 5.25, 7.23], [6.14, 8.35, 0.24], [9.15, 2.2, 4.25], [5.15, 6.98, 4.8], [9.19, 7.15, 2.6], [3.89, 5.46, 0.11], [6.65, 1.16, 3.05], [1.65, 7.15, 4.9], [4.97, 5.67, 3.44], [6.72, 0.41, 6.22], [2.37, 8.88, 1.09], [5.14, 4.6, 6.81], [4.55, 3.21, 7.74], [8.51, 1.29, 0.23], [2.45, 4.0, 4.24], [2.67, 0.14, 2.46], [4.14, 8.97, 7.84], [5.37, 9.76, 9.16], [3.91, 3.72, 9.37], [7.75, 7.99, 3.46], [1.31, 2.06, 6.82], [6.97, 5.27, 0.69], [1.14, 5.64, 1.64], [6.35, 6.79, 3.45], [6.25, 2.63, 2.22], [9.74, 6.41, 5.5], [3.98, 9.75, 3.74], [3.48, 0.86, 5.4], [0.28, 8.65, 8.66]], "Co": [[8.46, 4.91, 8.68], [7.18, 1.06, 8.32], [1.61, 5.35, 6.11], [4.48, 7.29, 9.0], [5.92, 8.99, 3.2], [9.49, 8.2, 4.48], [2.2, 4.39, 0.33]], "Fe": [[4.61, 3.5, 3.75], [8.54, 9.36, 2.1], [6.29, 5.14, 5.16], [6.6, 0.66, 1.01], [8.6, 1.99, 6.44], [4.84, 1.16, 7.21], [3.4, 0.53, 9.57], [2.68, 6.85, 0.98], [7.04, 6.8, 8.98], [3.07, 7.4, 6.64], [4.6, 1.35, 2.28], [8.04, 6.79, 6.64], [2.61, 2.44, 8.42], [7.41, 7.14, 1.61], [7.28, 3.2, 0.34], [0.65, 0.84, 3.08], [1.31, 8.01, 2.64], [0.9, 5.62, 3.75], [6.73, 3.2, 7.35], [5.4, 1.33, 4.76], [5.17, 2.14, 9.51], [6.84, 8.1, 5.27], [8.89, 4.99, 1.72], [0.16, 1.02, 8.25], [5.36, 6.65, 6.89], [0.84, 3.17, 5.16], [8.2, 8.97, 9.47], [2.56, 2.22, 1.26], [1.35, 6.24, 8.54], [5.19, 6.49, 1.45], [3.31, 5.05, 7.79], [3.06, 5.07, 2.55], [4.64, 8.91, 5.63], [0.01, 7.22, 0.58], [5.63, 4.83, 8.89], [6.23, 8.7, 7.66], [8.52, 9.19, 6.89], [0.95, 3.47, 2.65], [0.72, 0.27, 0.67], [6.77, 4.65, 2.7], [0.72, 3.78, 7.84], [0.17, 2.87, 0.34], [2.26, 8.39, 8.88], [8.38, 2.27, 2.28], [0.53, 0.68, 5.51], [4.93, 4.01, 1.37], [2.7, 1.88, 3.78], [3.58, 7.47, 3.55], [7.99, 0.44, 4.46], [3.74, 5.41, 5.17], [2.19, 9.12, 4.63], [4.38, 8.83, 1.38], [0.8, 7.99, 6.71], [8.67, 4.44, 5.95], [7.15, 2.94, 4.51], [2.49, 0.26, 7.04], [3.17, 2.9, 6.03], [8.27, 6.01, 4.06]]}}, "density": {"method": "The volume that VASP's r²SCAN gave after the learned potential's quench.", "known_error": "Against 31 measured amorphous metals it was 3% high on average, and its root-mean-square error in a change was 9%.", "g_per_cm3": 7.18}}